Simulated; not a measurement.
{"formula": "Zr3NiAl2N", "space_group": "Fd-3m", "property": "optical response and colour of a metal", "method": {"name": "r²SCAN", "program": "dft", "known_error": "In our tests on 21 metals, its reflectance near 633 nm missed the measured one by 4 percentage points in the median, but by 19 to 28 in copper, TiN and AuAl₂, and in an earlier test by 38 in VN."}, "notes": ["The spectrum is that of independent particles, without local fields or spin–orbit coupling. The free electrons' damping isn't calculated, but taken as 0.1 eV. The transitions between bands are smeared by 0.1 eV, and their lifetimes, which would smooth peaks and dips, are left out.", "A reflectance is a flat surface's at normal incidence, and the colour is that of its mirror reflection in daylight. They and ε are means over polarisations. The film is free-standing and has that mean ε, and the sunlight is AM1.5G. The sphere is far smaller than the wavelength, and a value for a range is a mean over photon energy. The dip is the lowest clear local minimum from 390 to 750 nm, and its place is only rough.", "The lowest plasmon is taken as the first energy at which ε₁ rises through zero with an ε₂ under 2, or under 5 if that zero is sharp. The strongest peak of energy loss can lie far higher. Over 8 eV ε₁ often grazes zero, so the plasmon can be many eV wide, and another zero could have counted. Its energy hasn't been tested against measurement."], "structure": {"origin_choice": 2, "cell": {"a": 12.02}, "sites": [["Zr", "48f", 0.4351, 0.125, 0.125], ["Ni", "16c", 0, 0, 0], ["Al", "32e", 0.204, 0.204, 0.204], ["N", "16d", 0.5, 0.5, 0.5]], "relaxed_in": "r²SCAN", "starting_structure": "a guess, made by putting other elements into another crystal's structure, and relaxing or resizing it with learned potentials"}, "values": {"unscreened_plasma_energy_of_free_electrons_eV": 1.65, "lowest_plasmon_eV": 17.4, "interband_onset_eV": null, "reflectance_percent": {"450 nm": 39, "550 nm": 54, "633 nm": 50, "650 nm": 49}, "permittivity_at_633_nm": {"ε1": 3.9, "ε2": 20}, "dip_in_reflectance": {"wavelength_nm": 440, "reflectance_percent": 39}, "interband_ε2": {"0.5 eV": 45, "0.75 eV": 54, "1 eV": 45, "1.25 eV": 33, "1.5 eV": 25, "2 eV": 20, "3 eV": 13, "5 eV": 7.2}, "colour_CIELAB": {"L*": 77, "a*": -4, "b*": 11, "C*": 12}, "sunlight_absorbed_by_an_opaque_piece_percent": 46, "daylight_through_a_10_nm_film_percent": 26, "absorption_of_a_small_sphere_in_water_um2_per_um3": {"400 to 700 nm": 16, "700 to 1350 nm": 5.2}, "mean_interband_ε2_from_800_to_2500_nm": 40}, "ground_state": {"method": "r²SCAN", "program": "dft", "energy_above_hull_meV_per_atom": 0, "magnetic_order": "none"}, "notes_on_the_results": {"notes": ["The mean ε₁ first rises through zero at 0.13 eV, but with an ε₂ of 145 that is too damped to count as a plasmon. The lowest zero that is sharp, or has little loss, is the plasmon at 17.40 eV.", "Up to 8 eV, the mean ε₂ of the transitions between bands has local peaks of 56 at 0.8 eV and 11 at 6.0 eV. It is already over 1 at 0.3 eV, the lowest energy that is looked at, so no onset is given. A clear window, in which it stays under 1 just above the plasmon, is looked for only where the plasmon lies under 5 eV.", "Between 0.5 and 5 eV, a small sphere of it in water absorbs with its most prominent peak at 4.85 eV, where its cross-section for each volume is 52 μm² per μm³ and ε is 0.73 + 7.7i. The sphere's plasmon needs ε₁ near −3.5 and a small ε₂."]}, "run_times": {"this_property": ["r²SCAN single point with independent-particle optics (28 atoms, 5×5×5 k-mesh, 342 bands, k·p interpolation between the k-points): 3.0 min on 4 vCPUs (Intel Xeon)."]}}